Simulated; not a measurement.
{"formula": "Tl2CuCdBr6", "space_group": "I4/m", "property": "effective masses", "method": {"name": "r²SCAN+rVV10 without spin–orbit coupling or phonons, as the bare bands' conductivity masses, averaged over each edge's carriers at 300 K", "program": "The DFT code and BoltzTraP2 26.3.1"}, "notes": ["A carrier's mass is the harmonic mean over directions.", "The distance to the next band is the least at one k-point, among the states within 0.1 eV of the edge.", "The masses are averaged over magnetic domains.", "Spin–orbit coupling on its heavy atoms can change the masses markedly.", "The moments are held in their order, which a real crystal may have lost at 300 K. Another order, even of nearly the same energy, can halve or double a heavy mass.", "The remaining notes are on the crystal's structure and ground state.", "r²SCAN binds monovalent Cu in halides too weakly against divalent Cu and the metal, by 0.3 to 0.5 eV for each Cu atom in our tests against measurement. So it makes the real CuCl, CuBr and CuI unstable, and halides with less Cu too stable.", "Without a U, the gap in r²SCAN+rVV10 of a compound with moments on an open d shell can be several times too narrow.", "r²SCAN+rVV10 can choose the wrong magnetic order, or give one to a crystal that really has none."], "caution": "Some of these results are doubtful; see the notes after them.", "structure": {"cell": {"a": 7.134, "c": 11.377}, "sites": [["Tl", "4d", 0, 0.5, 0.25], ["Cu", "2a", 0, 0, 0], ["Cd", "2b", 0, 0, 0.5], ["Br", "4e", 0, 0, 0.2649], ["Br", "8h", 0.1657, 0.297, 0]], "relaxed_in": "r²SCAN+rVV10", "starting_structure": "a calculated one from the Alexandria database"}, "values": {"electron_mass_mₑ": 3.3, "electron_masses_by_direction_mₑ": {"in the ab plane": 2.6, "along c": 7.4}, "electron_density_of_states_mass_mₑ": 4.2, "effective_density_of_conduction_states_at_300_K_per_cm3": 2.2e+20, "distance_to_the_next_conduction_band_of_its_spin_eV": 2.48, "hole_mass_mₑ": 2.2, "hole_masses_by_direction_mₑ": {"in the ab plane": 1.8, "along c": 3.9}, "hole_density_of_states_mass_mₑ": 4.1, "effective_density_of_valence_states_at_300_K_per_cm3": 2e+20, "distance_to_the_next_valence_band_of_its_spin_eV": 0.04}, "ground_state": {"method": "r²SCAN+rVV10", "program": "dft", "energy_above_hull_meV_per_atom": 47, "magnetic_order": "antiferromagnetic"}, "notes_on_the_results": {"notes": ["The gap of these bands, 0.64 eV, is well under HSE06's, 1.73, but HSE06 can overstate the gaps of such compounds, so either may be the nearer.", "The magnetic cell is twice as large as the crystal's primitive cell. That folds the bands, so the next band can be the same one, brought from another wavevector.", "The remaining notes are on the crystal's structure and ground state.", "The crystal's relaxation began in space group P-1 with 10 atoms in the primitive cell, and ended within 0.03 Å of the higher symmetry of space group I4/m."], "on_the_method": {"known_error": "We have no test on magnets or on bands as narrow as its electrons', whose masses depend strongly on the functional, and whose real carriers often hop as small polarons."}}, "run_times": {"this_property": ["r²SCAN+rVV10 single point with band energies, 6 runs (20 atoms, 90 k-points, spin-polarised): from 41 s (bands at 273 k-points) to 4.0 min (bands at 320 k-points) on 16 vCPUs, summing to 13 min.", "BoltzTraP2, band interpolation and Boltzmann transport (20 atoms, 14 bands, 554 irreducible k-points): 6 s on 4 vCPUs (Intel Xeon).", "Together these used 3.4 vCPU-hours."]}}